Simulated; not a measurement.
{"formula": "Rb2CeSb2O6", "space_group": "C2/m", "property": "spin–orbit splittings at the band edges", "method": {"name": "r²SCAN with spin–orbit coupling", "program": "dft", "known_error": "In our tests on 11 semiconductors with no atom heavier than tellurium, r²SCAN's split-off energies were typically 5% under the measured ones (in Carrier and Wei, arXiv:cond-mat/0403409), while its gaps are usually too narrow, and its spin splittings have had only one test against measurement (Sakano et al., arXiv:1205.3005)."}, "notes": ["The bands, and so the gap, were made self-consistent with spin–orbit coupling, with no atom moved.", "The crystal has an inversion, which with time reversal keeps every level twofold, so no band's spins are split.", "Coordinates of k are in the reciprocal axes of the conventional cell.", "The remaining notes are on the crystal's structure and ground state.", "The gap in r²SCAN+rVV10 is typically 20 to 30% too narrow, by our tests."], "values": {"r²SCAN_gap_without_the_coupling_eV": 1.96, "r²SCAN_gap_with_the_coupling_eV": 1.89, "valence_top_at": "near k = (0.56, 0.47, −0.51)", "conduction_bottom_at": "zone-boundary point k = (0.5, 0.5, 0)", "valence_spin_splitting_meV": 0, "valence_spin_splitting_coefficient_α_eV_Å": 0, "conduction_spin_splitting_meV": 0, "conduction_spin_splitting_coefficient_α_eV_Å": 0}, "structure": {"cell": {"a": 10.606, "b": 6.119, "c": 7.372, "beta": 93.78}, "sites": [["Rb", "4i", 0.3252, 0, 0.8282], ["Ce", "2a", 0, 0, 0], ["Sb", "4i", 0.3472, 0, 0.3044], ["O", "4i", 0.1841, 0, 0.1682], ["O", "8j", 0.0798, 0.2643, 0.8298]], "relaxed_in": "r²SCAN+rVV10", "starting_structure": "a calculated one from the Alexandria database"}, "ground_state": {"method": "r²SCAN+rVV10", "program": "dft", "energy_above_hull_meV_per_atom": 69, "magnetic_order": "none"}, "notes_on_the_results": {"notes": ["Without the coupling, neither edge is a threefold level that lies clear of the other bands, so no split-off energy is given."]}, "run_times": {"this_property": ["r²SCAN single point, 2 runs (11 atoms): 10 s (36 k-points) and 45 s (180 k-points) on 4 vCPUs (Intel Xeon).", "r²SCAN single point with band energies (11 atoms, 36 k-points, bands at 91 k-points): 6 s on 16 vCPUs (AMD EPYC).", "r²SCAN single point with band energies (11 atoms, 36 k-points, bands at 42 k-points): 10 s on 4 vCPUs (AMD EPYC).", "r²SCAN+SOC single point with band energies (11 atoms, 36 k-points, with a search for the band edges over many further k-points): 17 s on 16 vCPUs (Intel Xeon).", "Together these used 10 vCPU-minutes."]}}